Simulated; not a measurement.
{"material": "amorphous SiO₂/largely crystalline HfO₂ with an oxide layer of 50% Tb and 50% Zr", "family": "dipole layers between amorphous silica and largely crystalline hafnia", "design": {"dopant": "Zr", "codopant": "Tb", "share": 50}, "added_cations_1e14_per_cm2": {"Tb": 3.63, "Zr": 3.63}, "method": "Learned potentials made this structure. NEP89 quenched the two films, and PET-MAD relaxed them, and then, with every mass set to 25 u, melted the middle of the stack at 5000 K, held it at 3200 K for 4.5 ps, cooled it to 1400 K in 9 ps and then to 100 K, and relaxed it. r²SCAN in our DFT code at 500 eV (PAW, Γ point, dipole correction) then relaxed it for up to 12 steps, towards 0.12 eV/Å. Atoms tagged 0 stayed where the potentials put them, and those tagged 2 moved as one body. The undoped stacks' and crystalline oxides' values were calculated beforehand in our DFT code, with the same PAW files. A threshold shift is the vacuum step of a blank, which is the same stack with a layer of HfO₂, less this stack's. The learned potential is poor for open 4f shells, so it melted Y in place of Tb, and only the DFT relaxation tells the two apart. There Tb is trivalent, with its 4f electrons held in the core, so their levels are left out of the gap.", "check_against_measurements": "This method missed its check: for six elements, differences between mean shifts were 0.32 V off, where 0.25 was allowed and predicting no change gives 0.44. That supports a large change's direction, and not its size. The other quantities are unchecked. No measured shift was compared for Tb. No measured shift was compared for Zr.", "limits": "There is no silicon channel, gate metal or fixed charge, and the layer was put at the interface by hand. The potentials have no explicit long-range electrostatics. PET-MAD's energies favour large dipoles more than r²SCAN's do, so it probably exaggerates differences between layers. The slab's free faces can set its gap. The melt's height is fixed by an assumed volume for each oxide, which the added thickness mostly repeats.", "note": "This is one small glass. Its step scatters from glass to glass by 0.6 to 1.2 V, depending on the layer, so only the mean of many is a prediction. A state's shares are as our DFT code divides it among the atoms, and another division would give other shares.", "caution": "Some of these results are doubtful; see the notes after them.", "zero_of_the_shifts": "The blank only adds HfO₂ to HfO₂, which should shift nothing, yet its vacuum step lies 0.26 ± 0.05 V from that of the stack with no layer, for an unknown cause. So the zero of these shifts is unsure by about that much, and those from the blank were mostly more negative than the measured ones.", "threshold_shift_of_all_cells_V": {"mean": -0.348, "standard_error": 0.06, "cells": 125, "mean_from_the_stack_with_no_layer": -0.085}, "r2SCAN": {"vacuum_step_hafnia_less_silica_eV": -1.157, "slab_gap_eV": 4.262, "highest_filled_state_shares": {"O": 0.95, "Si": 0.02, "Hf": 0.01, "Zr": 0.01, "Tb": 0.01}, "lowest_empty_state_shares": {"O": 0.39, "Si": 0.0, "Hf": 0.61, "Zr": 0.0, "Tb": 0.0}, "threshold_shift_V": 0.189, "largest_force_left_eV_per_angstrom": 0.229, "dopants": {"Tb": {"effective_coordination_number": 5.48, "oxygen_bond_angstrom": 2.277, "share_of_its_oxygens_on_Si": 0.25, "share_of_its_oxygens_on_Hf": 0.6}, "Zr": {"effective_coordination_number": 4.77, "oxygen_bond_angstrom": 2.053, "share_of_its_oxygens_on_Si": 0.25, "share_of_its_oxygens_on_Hf": 0.5}}, "Si_O_Si_bridges": 43, "oxygens_on_one_Si": 10, "O_O_bonds": 0}, "structure_from_the_learned_potentials": {"cell_angstrom": [10.5, 10.5, 29.0], "elements": "O O O Si O O Si O O Si Si Si O O Si Si O Si O Si O Si Si Si O O Si O Si O O O Si Si O O Si O O Si O O Si O O O O O O O O O O Si O Si Si O O Si O O O O O O O O Si O O O O Hf Hf O O O O O O O O Hf Hf O O Hf O O O Hf O O O O Hf Hf O O O O Hf O Hf O O O Hf O Hf Hf O O O O O Hf Hf Hf O O O Hf Hf O O Hf O Hf O O O Hf O Hf O O O O Hf O Hf O O O O Zr O O Tb Tb Zr O Zr O O O O O Zr Tb O Tb O O", "tags": "0110111100111100010000100000110111010111101111010000110011100111100010102121122122212112121111111122221112222122121112211221221112222211211222111111111111111111111111", "positions_angstrom": [[9.99, 1.163, 5.261], [3.886, 4.778, 9.897], [3.635, 1.168, 14.263], [6.334, 0.602, 7.05], [10.282, 8.24, 9.194], [7.097, 5.532, 12.376], [7.422, 4.465, 13.559], [0.472, 9.262, 11.377], [8.33, 4.993, 7.753], [7.31, 4.896, 9.017], [0.106, 1.794, 9.233], [4.236, 8.61, 9.708], [8.379, 9.512, 10.491], [0.255, 2.97, 10.331], [10.016, 8.405, 7.641], [2.273, 7.023, 6.871], [2.165, 5.665, 5.973], [7.579, 6.747, 11.432], [5.89, 4.426, 8.337], [10.462, 2.546, 6.05], [2.137, 4.033, 8.042], [7.879, 7.685, 5.827], [4.02, 4.095, 11.364], [8.198, 4.75, 6.136], [9.816, 9.944, 7.14], [5.176, 10.099, 6.498], [4.969, 8.501, 6.72], [7.59, 0.715, 6.032], [6.928, 2.829, 11.199], [7.175, 6.272, 9.902], [8.616, 7.689, 7.265], [5.367, 3.214, 11.41], [1.164, 3.826, 11.379], [9.689, 8.553, 10.654], [2.608, 6.528, 8.396], [7.681, 3.715, 10.069], [9.007, 10.452, 5.815], [2.681, 3.186, 11.562], [4.042, 5.31, 12.441], [7.836, 0.353, 9.761], [2.809, 10.213, 12.13], [3.49, 7.952, 6.276], [3.592, 6.866, 12.426], [9.155, 7.18, 11.328], [9.145, 1.182, 9.417], [1.019, 0.018, 14.056], [8.546, 9.016, 5.064], [0.556, 3.973, 12.858], [6.987, 0.029, 8.416], [0.841, 7.789, 6.92], [8.214, 6.169, 5.294], [1.482, 3.083, 5.689], [4.213, 7.525, 10.976], [2.596, 0.02, 13.805], [6.249, 7.796, 5.982], [5.566, 3.624, 6.938], [2.473, 5.135, 9.206], [4.506, 7.772, 13.463], [1.247, 0.724, 9.793], [2.477, 4.132, 6.457], [10.492, 2.224, 7.632], [6.991, 1.258, 10.816], [5.149, 9.773, 10.375], [2.699, 9.162, 9.681], [2.078, 7.158, 12.743], [5.664, 2.043, 7.251], [4.088, 3.887, 6.31], [4.992, 8.235, 8.309], [1.794, 10.006, 10.749], [6.736, 4.058, 5.89], [1.406, 5.177, 10.436], [9.41, 3.754, 5.706], [3.539, 0.473, 21.922], [9.058, 0.536, 19.684], [2.127, 5.73, 22.407], [7.806, 3.922, 18.142], [2.29, 9.21, 20.272], [8.748, 2.231, 23.887], [8.75, 9.227, 23.888], [0.159, 0.652, 18.086], [1.012, 0.48, 22.122], [6.263, 3.981, 22.122], [0.69, 9.231, 23.934], [8.875, 7.451, 19.806], [10.043, 0.479, 23.514], [2.52, 4.224, 18.191], [7.55, 7.642, 18.327], [2.128, 9.23, 22.408], [5.228, 3.622, 18.775], [8.748, 5.731, 23.89], [9.355, 8.226, 13.934], [8.976, 4.126, 19.758], [9.96, 5.828, 19.246], [6.352, 10.33, 13.555], [10.229, 2.561, 19.594], [2.937, 10.286, 18.008], [3.565, 7.405, 19.738], [6.575, 2.236, 18.302], [8.791, 7.474, 21.93], [3.498, 9.228, 23.88], [8.791, 0.475, 21.931], [0.689, 2.231, 23.935], [1.259, 2.553, 18.119], [4.857, 9.03, 19.975], [3.94, 0.737, 16.254], [6.264, 0.482, 22.122], [3.538, 3.977, 21.924], [1.01, 3.98, 22.119], [4.791, 7.48, 23.509], [8.204, 10.361, 15.44], [7.379, 9.231, 22.415], [2.126, 2.231, 22.407], [7.63, 9.354, 20.278], [5.937, 2.23, 23.936], [2.376, 5.743, 20.374], [7.596, 5.726, 20.297], [2.655, 2.178, 19.987], [4.791, 0.479, 23.508], [10.043, 3.979, 23.513], [10.331, 4.093, 14.748], [5.343, 0.792, 19.018], [1.013, 7.479, 22.121], [6.264, 7.481, 22.124], [3.638, 4.184, 19.863], [4.791, 3.98, 23.508], [5.938, 5.73, 23.936], [3.201, 6.377, 16.013], [6.26, 9.269, 18.539], [4.834, 5.848, 19.952], [7.378, 2.231, 22.414], [3.496, 2.228, 23.878], [3.498, 5.731, 23.879], [0.691, 5.729, 23.934], [10.043, 7.479, 23.513], [0.436, 3.852, 16.821], [1.17, 9.258, 18.27], [3.54, 7.476, 21.923], [7.678, 2.192, 20.215], [7.776, 0.444, 18.187], [8.788, 3.978, 21.931], [7.378, 5.731, 22.416], [5.938, 9.232, 23.935], [3.65, 0.266, 19.848], [2.022, 7.378, 18.307], [10.075, 9.095, 19.545], [0.594, 5.949, 15.39], [3.14, 9.389, 14.965], [7.619, 8.775, 14.417], [6.894, 8.051, 12.167], [4.896, 7.467, 17.93], [0.88, 7.92, 14.392], [10.244, 0.474, 15.795], [1.666, 5.75, 17.078], [8.746, 5.056, 14.252], [5.307, 9.276, 12.271], [9.307, 2.37, 15.06], [6.429, 3.877, 14.635], [5.259, 9.679, 16.698], [7.684, 3.024, 12.641], [0.546, 8.92, 16.446], [4.55, 7.887, 15.838], [7.116, 1.748, 14.705], [6.439, 7.489, 15.42], [6.319, 5.704, 18.4], [2.208, 1.728, 16.586], [5.674, 1.832, 16.46]]}, "structure_after_r2SCAN": {"cell_angstrom": [10.5, 10.5, 29.0], "elements": "O O O Si O O Si O O Si Si Si O O Si Si O Si O Si O Si Si Si O O Si O Si O O O Si Si O O Si O O Si O O Si O O O O O O O O O O Si O Si Si O O Si O O O O O O O O Si O O O O Hf Hf O O O O O O O O Hf Hf O O Hf O O O Hf O O O O Hf Hf O O O O Hf O Hf O O O Hf O Hf Hf O O O O O Hf Hf Hf O O O Hf Hf O O Hf O Hf O O O Hf O Hf O O O O Hf O Hf O O O O Zr O O Tb Tb Zr O Zr O O O O O Zr Tb O Tb O O", "tags": "0110111100111100010000100000110111010111101111010000110011100111100010102121122122212112121111111122221112222122121112211221221112222211211222111111111111111111111111", "positions_angstrom": [[9.99, 1.163, 5.261], [3.863, 4.768, 9.884], [3.671, 1.429, 13.817], [6.334, 0.602, 7.05], [10.265, 8.206, 9.188], [6.994, 5.57, 12.248], [7.359, 4.563, 13.459], [0.46, 9.284, 11.31], [8.33, 4.993, 7.753], [7.31, 4.896, 9.017], [0.087, 1.8, 9.213], [4.187, 8.616, 9.649], [8.372, 9.509, 10.472], [0.233, 2.934, 10.351], [10.016, 8.405, 7.641], [2.273, 7.023, 6.871], [2.165, 5.665, 5.973], [7.521, 6.796, 11.353], [5.89, 4.426, 8.337], [10.462, 2.546, 6.05], [2.137, 4.033, 8.042], [7.879, 7.685, 5.827], [3.993, 4.072, 11.342], [8.198, 4.75, 6.136], [9.816, 9.944, 7.14], [5.176, 10.099, 6.498], [4.969, 8.501, 6.72], [7.59, 0.715, 6.032], [6.9, 2.835, 11.146], [7.162, 6.306, 9.826], [8.616, 7.689, 7.265], [5.332, 3.175, 11.353], [1.128, 3.84, 11.364], [9.673, 8.541, 10.642], [2.608, 6.528, 8.396], [7.685, 3.708, 10.039], [9.007, 10.452, 5.815], [2.639, 3.191, 11.548], [4.046, 5.301, 12.401], [7.835, 0.351, 9.752], [2.802, 10.27, 11.894], [3.49, 7.952, 6.276], [3.574, 6.848, 12.295], [9.113, 7.175, 11.309], [9.131, 1.186, 9.402], [0.99, 0.423, 13.704], [8.546, 9.016, 5.064], [0.509, 4.044, 12.828], [6.987, 0.029, 8.416], [0.841, 7.789, 6.92], [8.214, 6.169, 5.294], [1.482, 3.083, 5.689], [4.223, 7.512, 10.878], [2.553, 0.307, 13.472], [6.249, 7.796, 5.982], [5.566, 3.624, 6.938], [2.456, 5.136, 9.196], [4.434, 7.797, 13.338], [1.238, 0.711, 9.652], [2.477, 4.132, 6.457], [10.492, 2.224, 7.632], [6.991, 1.256, 10.808], [5.053, 9.826, 10.298], [2.639, 9.105, 9.55], [2.049, 7.143, 12.506], [5.664, 2.043, 7.251], [4.088, 3.887, 6.31], [4.992, 8.235, 8.309], [1.755, 9.992, 10.594], [6.736, 4.058, 5.89], [1.364, 5.167, 10.395], [9.41, 3.754, 5.706], [3.719, 0.907, 21.421], [9.213, 1.001, 19.242], [2.306, 6.163, 21.906], [7.948, 4.345, 17.623], [2.488, 9.662, 19.822], [8.927, 2.665, 23.386], [8.929, 9.661, 23.387], [0.236, 1.028, 17.69], [1.191, 0.914, 21.621], [6.442, 4.415, 21.621], [0.87, 9.664, 23.433], [8.969, 7.913, 19.303], [10.223, 0.913, 23.013], [2.576, 4.614, 17.725], [7.641, 8.12, 17.829], [2.308, 9.663, 21.906], [5.329, 4.075, 18.169], [8.928, 6.165, 23.388], [9.43, 8.361, 13.835], [9.173, 4.528, 19.163], [10.174, 6.334, 18.572], [6.292, 10.358, 13.414], [10.37, 2.886, 19.293], [2.958, 10.893, 17.608], [3.747, 7.781, 19.274], [6.695, 2.697, 17.824], [8.971, 7.908, 21.429], [3.677, 9.661, 23.379], [8.971, 0.909, 21.43], [0.869, 2.664, 23.434], [1.406, 2.826, 17.756], [5.016, 9.449, 19.386], [3.91, 1.11, 15.817], [6.443, 0.916, 21.621], [3.718, 4.411, 21.423], [1.19, 4.413, 21.618], [4.971, 7.913, 23.008], [8.147, 10.427, 15.209], [7.559, 9.665, 21.914], [2.306, 2.665, 21.906], [7.78, 9.77, 19.792], [6.117, 2.664, 23.434], [2.523, 6.123, 19.866], [7.86, 6.139, 19.752], [2.809, 2.604, 19.54], [4.97, 0.913, 23.006], [10.223, 4.413, 23.012], [10.245, 4.26, 14.686], [5.576, 1.267, 18.708], [1.192, 7.913, 21.62], [6.444, 7.915, 21.623], [3.793, 4.597, 19.351], [4.971, 4.413, 23.007], [6.118, 6.163, 23.435], [2.779, 7.016, 15.657], [6.463, 9.815, 18.029], [5.034, 6.212, 19.516], [7.558, 2.665, 21.913], [3.676, 2.662, 23.377], [3.678, 6.165, 23.378], [0.871, 6.162, 23.433], [10.223, 7.913, 23.012], [0.238, 4.138, 16.832], [1.308, 9.667, 17.959], [3.72, 7.909, 21.422], [7.823, 2.677, 19.699], [7.922, 0.89, 17.707], [8.968, 4.412, 21.43], [7.558, 6.164, 21.915], [6.117, 9.666, 23.434], [3.851, 0.694, 19.396], [2.107, 7.823, 18.034], [10.219, 9.527, 19.198], [0.402, 6.123, 15.292], [3.092, 9.696, 14.617], [7.636, 8.776, 14.23], [6.839, 8.097, 12.085], [4.821, 7.673, 17.487], [1.037, 7.986, 14.258], [10.186, 0.616, 15.46], [1.383, 6.125, 17.032], [8.678, 5.202, 14.107], [5.208, 9.339, 12.184], [9.189, 2.552, 14.966], [6.357, 3.994, 14.52], [5.188, 9.988, 16.35], [7.661, 3.1, 12.567], [0.599, 9.181, 16.205], [4.433, 8.157, 15.544], [7.088, 1.79, 14.451], [6.388, 7.569, 15.27], [6.442, 6.146, 17.793], [2.182, 2.19, 16.045], [5.65, 2.066, 16.13]]}, "notes_on_the_results": {"known_limit": "Where our DFT code holds a lanthanide's 4f shell in the core, it uses pslibrary's PAW files with an added f projector. That projector was set by agreement with VASP, so a repeat in VASP isn't wholly independent. "}, "run_times": ["melt and quench of 2 cells with the learned potential PET-MAD, 64 runs (166 atoms): 2,493 to 5,575 s each on 4 vCPUs (AMD EPYC, Intel Xeon).", "r²SCAN relaxation in our DFT code, 127 runs (166 atoms): 112 to 939 s each on 16 vCPUs (AMD EPYC, Intel Xeon).", "HSE06 single point in our DFT code, 4 runs (166 atoms): 434 to 899 s each on 16 vCPUs (AMD EPYC, Intel Xeon)."]}